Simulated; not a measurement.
{"formula": "La2Mg16Zn", "space_group": "R3m", "property": "electric field gradients and quadrupole couplings", "method": {"name": "r²SCAN", "program": "dft", "known_error": "In our tests on 74 crystals, 83 quadrupole couplings of various elements lay typically 10% from the measured ones, and within 25% four times in five, though small ones can be far off."}, "notes": ["The gradients are for atoms at rest. Vzz is the tensor's principal value of largest size. A coupling is the size of eQVzz/h, for the isotope's tabulated quadrupole moment Q (Stone, IAEA, INDC(NDS)-0833, 2021). A site's number counts its element's sites in the structure's order."], "caution": "Some of these results are doubtful; see the notes after them.", "structure": {"cell": {"a": 10.252, "c": 15.163}, "sites": [["La", "3a", 0, 0, 0], ["La", "3a", 0, 0, 0.3422], ["Mg", "3a", 0, 0, 0.586], ["Mg", "9b", 0.165, 0.835, 0.1584], ["Mg", "9b", 0.17, 0.83, 0.5051], ["Mg", "9b", 0.1687, 0.8313, 0.8516], ["Mg", "18c", 0.0002, 0.2984, 0.672], ["Zn", "3a", 0, 0, 0.7791]], "relaxed_in": "r²SCAN", "starting_structure": "a calculated one from the Alexandria database"}, "values": {"sites": {"La1": {"Vzz_1e21_V_per_m2": -1.73, "asymmetry": 0.0, "Vzz_axis": "along c (towards a neighbouring Zn)", "isotope": "139La", "quadrupole_coupling_size_MHz": 8.6, "highest_NQR_line_MHz": 1.84}, "La2": {"Vzz_1e21_V_per_m2": 0.1, "asymmetry": 0.0, "Vzz_axis": "along c (towards a neighbouring Mg)", "isotope": "139La", "quadrupole_coupling_size_MHz": 0.487, "highest_NQR_line_MHz": 0.104}, "Mg1": {"Vzz_1e21_V_per_m2": -0.39, "asymmetry": 0.0, "isotope": "25Mg", "quadrupole_coupling_size_MHz": 1.87, "highest_NQR_line_MHz": 0.56}, "Mg2": {"Vzz_1e21_V_per_m2": -0.59, "asymmetry": 0.8, "isotope": "25Mg", "quadrupole_coupling_size_MHz": 2.84, "highest_NQR_line_MHz": 0.775}, "Mg3": {"Vzz_1e21_V_per_m2": 0.49, "asymmetry": 0.89, "isotope": "25Mg", "quadrupole_coupling_size_MHz": 2.36, "highest_NQR_line_MHz": 0.636}, "Mg4": {"Vzz_1e21_V_per_m2": 0.65, "asymmetry": 0.93, "isotope": "25Mg", "quadrupole_coupling_size_MHz": 3.11, "highest_NQR_line_MHz": 0.831}, "Mg5": {"Vzz_1e21_V_per_m2": 0.82, "asymmetry": 0.76, "isotope": "25Mg", "quadrupole_coupling_size_MHz": 3.93, "highest_NQR_line_MHz": 1.08}, "Zn": {"Vzz_1e21_V_per_m2": -1.05, "asymmetry": 0.0, "isotope": "67Zn", "quadrupole_coupling_size_MHz": 3.09, "highest_NQR_line_MHz": 0.927}}}, "ground_state": {"method": "r²SCAN", "program": "dft", "energy_above_hull_meV_per_atom": 24, "magnetic_order": "none"}, "notes_on_the_results": {"notes": ["At La2, a coarser mesh of k-points changes the gradient by 29%.", "At Mg1, Mg2, Mg3, Mg4, Mg5 and Zn, a coarser mesh of k-points may change the gradient by up to a quarter, or by 0.04 × 10²¹ V/m² where it is small.", "Where the asymmetry is near 1, Vzz's sign and axis say little."]}, "run_times": {"this_property": ["r²SCAN single point with electric field gradients, 2 runs (19 atoms): 32 s (500 k-points) and 32 s (200 k-points) on 16 vCPUs."]}}